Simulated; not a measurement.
{"formula": "La5ScAg6", "space_group": "Immm", "property": "relaxed structure and formation energy", "method": {"name": "r²SCAN", "program": "dft", "known_error": "On alloys and other crystals with few anions or none in our tests, it missed measured formation enthalpies by 0.05 eV per atom and volumes by 1.5% on average. Its competing phases and elements may have used any of our builds. Put on one zero, their energies agreed within 0.13 meV per atom in nine of ten, but about one magnetic run in fifty ended in another state."}, "notes": ["A learned potential took the relaxation's first steps, and DFT finished it. No distortion of lower symmetry was looked for, except any that an order of spins or orbitals brings, so the crystal may be unstable against one.", "The hull is built from a list of measured and predicted phases of these elements, in the same method. Most of those were relaxed by a learned potential and then loosely by DFT, which in a few left the potential's cell as it was.", "In our tests the cohesive energies of 22 transition metals missed by 0.4 eV per atom on average, and a compound carries its elements' errors in proportion.", "The states at the Fermi level are averaged over about 0.1 eV.", "A label such as La1 counts that element's sites, in the structure's order.", "The formation energy is relative to double hcp La, hcp Sc (ferromagnetic in r²SCAN, unlike the real metal; the moments lower that metal by about 40 meV per Sc atom) and fcc Ag.", "Our list of phases has no other structure of this formula, so none was compared."], "values": {"formation_energy_eV_per_atom": -0.24, "energy_above_hull_meV_per_atom": 28, "cohesive_energy_eV_per_atom": 3.65, "band_gap_eV": 0.0, "states_at_fermi_level_per_eV_per_atom": 0.83, "unenhanced_sommerfeld_coefficient_mJ_per_K2_per_mol_of_atoms": 1.95, "density_g_per_cm3": 7.31, "volume_Å3_per_atom": 26.25, "magnetic_order": "none", "dimensions_of_bonding": 3, "is_polar": false, "nearest_neighbours_Å": {"Sc–Ag": 2.96, "La–Ag": 3.15}, "neighbours": {"La1": "8 Ag (4 at 3.18 and 4 at 3.42 Å), 4 La at 3.69 Å and 2 Sc at 3.80 Å", "La2": "8 Ag (4 at 3.15, 2 at 3.20 and 2 at 3.45 Å), 4 La (2 at 3.66 and 2 at 3.80 Å) and 2 Sc at 3.81 Å", "La3": "8 Ag (4 at 3.35, 2 at 3.39 and 2 at 3.40 Å) and 6 La (2 at 3.66, 2 at 3.69 and 2 at 3.80 Å)", "Sc": "8 Ag (4 at 2.96 and 4 at 3.07 Å) and 6 La (2 at 3.80 and 4 at 3.81 Å)", "Ag1": "2 Sc at 3.07 Å, 6 La (2 at 3.20, 2 at 3.40 and 2 at 3.42 Å) and 5 Ag (1 at 3.20 and 4 at 3.56 Å)", "Ag2": "1 Sc at 2.96 Å, 7 La at 3.15 to 3.45 Å and 3 Ag (1 at 3.44 and 2 at 3.56 Å)"}, "lowest_mixture_of_other_formulas": [{"formula": "LaAg", "space_group": "Pnma", "share_of_atoms": 0.833, "formation_energy_eV_per_atom": -0.268, "structure_is_by_analogy": true}, {"formula": "ScAg", "space_group": "Pm-3m", "share_of_atoms": 0.167, "formation_energy_eV_per_atom": -0.266, "structure_is_from": "the Materials Project"}], "energy_above_that_mixture_meV_per_atom": 28}, "structure": {"cell": {"a": 5.229, "b": 7.599, "c": 15.857}, "sites": [["La", "2a", 0, 0, 0], ["La", "4i", 0, 0, 0.3256], ["La", "4j", 0.5, 0, 0.1639], ["Sc", "2d", 0.5, 0, 0.5], ["Ag", "4h", 0, 0.2106, 0.5], ["Ag", "8l", 0, 0.2739, 0.1517]], "relaxed_in": "r²SCAN", "before_relaxation": {"source": "a calculated one from the Alexandria database", "space_group": "Immm", "cell": {"a": 5.287, "b": 7.554, "c": 15.928}, "sites": [["La", "2a", 0, 0, 0], ["La", "4i", 0, 0, 0.3252], ["La", "4j", 0.5, 0, 0.1618], ["Sc", "2d", 0.5, 0, 0.5], ["Ag", "4h", 0, 0.2113, 0.5], ["Ag", "8l", 0, 0.2719, 0.1542]]}}, "notes_on_the_results": {"notes": ["No lower state came from starting with parallel or opposed spins."]}, "run_times": {"relaxation_and_ground_state": ["The learned potential PET-MAD, first guess at the structure, which DFT may not use (12 atoms): 10 s on 4 vCPUs (Intel Xeon).", "r²SCAN single point, 13 runs (12 atoms): from 17 s (120 k-points, light settings) to 61 s (120 k-points, spin-polarised, light settings) on 4 vCPUs (AMD EPYC), summing to 9.3 min.", "r²SCAN single point, 5 runs: from 15 s (12 atoms, 320 k-points) to 95 s (24 atoms, 64 k-points, spin-polarised, light settings) on 16 vCPUs, summing to 3.4 min.", "r²SCAN relaxation (12 atoms, 135 k-points, 4 steps): 15 s on 16 vCPUs (AMD EPYC).", "r²SCAN single point with band energies (12 atoms, 144 k-points, bands at 136 k-points): 26 s on 16 vCPUs (AMD EPYC).", "Together these used 1.7 vCPU-hours."]}}